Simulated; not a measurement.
{"formula": "Nb2MnFe", "space_group": "Fm-3m", "property": "altermagnetism and spin splitting", "method": {"name": "r²SCAN", "program": "dft", "known_error": "Its classing of a given order agreed with a second analysis for all 137 antiferromagnets in our tests, so it is as sure as the calculated order and structure."}, "notes": ["The remaining notes are on the crystal's structure and ground state.", "r²SCAN puts the magnetic metals Cr, Fe and Co too low in energy beside many of their compounds, so one that has been made can seem unstable, most of all where that element is among its competing phases.", "r²SCAN can give a metal moments that are too large, or that the real one lacks, and can choose the wrong order."], "structure": {"cell": {"a": 6.125}, "sites": [["Nb", "8c", 0.25, 0.25, 0.25], ["Mn", "4a", 0, 0, 0], ["Fe", "4b", 0.5, 0.5, 0.5]], "relaxed_in": "r²SCAN", "starting_structure": "a calculated one from the Alexandria database"}, "values": {"is_altermagnet": false, "largest_spin_moment_within_a_sphere_μB": 1.79}, "ground_state": {"method": "r²SCAN", "program": "dft", "energy_above_hull_meV_per_atom": 102, "magnetic_order": "antiferromagnetic"}, "notes_on_the_results": {"notes": ["In the calculated order, spins are opposed in 2/3 of the Fe–Fe pairs at 4.33 Å and in none at 6.12 Å. The real crystal's pattern can be another.", "It isn't an altermagnet, since a translation takes one spin's atoms to the other's, which makes the two spins' bands the same at every k-point. None of the orders that were searched is one."]}}